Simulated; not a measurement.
{"formula": "Sr2GeSi", "space_group": "P2_1/m", "property": "relaxed structure and formation energy", "method": {"name": "r²SCAN", "program": "dft", "known_error": "On alloys and other crystals with few anions or none in our tests, it missed measured formation enthalpies by 0.05 eV per atom and volumes by 1.5% on average. Its competing phases and elements may have used any of our builds. Put on one zero, their energies agreed within 0.13 meV per atom in nine of ten, but about one magnetic run in fifty ended in another state."}, "notes": ["A learned potential took the relaxation's first steps, and DFT finished it. No distortion of lower symmetry was looked for, except any that an order of spins or orbitals brings, so the crystal may be unstable against one.", "The hull is built from a list of measured and predicted phases of these elements, in the same method. Most of those were relaxed by a learned potential and then loosely by DFT, which in a few left the potential's cell as it was.", "The states at the Fermi level are averaged over about 0.1 eV.", "A label such as Sr1 counts that element's sites, in the structure's order.", "The formation energy is relative to fcc Sr (ferromagnetic in r²SCAN, unlike the real metal; the moments lower that metal by about 8 meV per Sr atom), diamond Ge and diamond Si.", "Our list of phases has no other structure of this formula, so none was compared."], "values": {"formation_energy_eV_per_atom": -0.628, "energy_above_hull_meV_per_atom": 6, "cohesive_energy_eV_per_atom": 3.66, "band_gap_eV": 0.0, "states_at_fermi_level_per_eV_per_atom": 0.28, "unenhanced_sommerfeld_coefficient_mJ_per_K2_per_mol_of_atoms": 0.65, "density_g_per_cm3": 4.06, "volume_Å3_per_atom": 28.21, "magnetic_order": "none", "dimensions_of_bonding": 3, "is_polar": false, "nearest_neighbours_Å": {"Ge–Si": 2.56, "Sr–Si": 3.26}, "neighbours": {"Sr1": "3 Si (2 at 3.26 and 1 at 3.35 Å), 4 Ge (2 at 3.28 and 2 at 3.35 Å) and 8 Sr at 3.74 to 4.12 Å", "Sr2": "4 Si (2 at 3.27 and 2 at 3.36 Å), 3 Ge (2 at 3.28 and 1 at 3.35 Å) and 8 Sr at 3.75 to 4.12 Å", "Ge": "2 Si at 2.56 Å (107° apart) and 7 Sr (4 at 3.28 and 3 at 3.35 Å)", "Si": "2 Ge at 2.56 Å (107° apart) and 7 Sr at 3.26 to 3.36 Å"}, "lowest_mixture_of_other_formulas": [{"formula": "SrGe", "space_group": "Cmcm", "share_of_atoms": 0.5, "formation_energy_eV_per_atom": -0.721, "structure_is_from": "the Materials Project"}, {"formula": "SrSi", "space_group": "Cmcm", "share_of_atoms": 0.5, "formation_energy_eV_per_atom": -0.547, "structure_is_from": "the Materials Project"}], "energy_above_that_mixture_meV_per_atom": 6}, "structure": {"cell": {"a": 6.172, "b": 4.115, "c": 9.201, "beta": 105.06}, "sites": [["Sr", "2e", 0.2048, 0.25, 0.4301], ["Sr", "2e", 0.7083, 0.25, 0.9322], ["Ge", "2e", 0.6476, 0.25, 0.2838], ["Si", "2e", 0.1507, 0.25, 0.7827]], "relaxed_in": "r²SCAN", "before_relaxation": {"source": "a calculated one from the Alexandria database", "space_group": "P2_1/m", "cell": {"a": 6.202, "b": 4.141, "c": 9.222, "beta": 105.38}, "sites": [["Sr", "2e", 0.2044, 0.25, 0.4295], ["Sr", "2e", 0.7098, 0.25, 0.9326], ["Ge", "2e", 0.6469, 0.25, 0.284], ["Si", "2e", 0.1509, 0.25, 0.7829]]}}, "notes_on_the_results": {"notes": ["The relaxed crystal is itself among the listed phases, one from Alexandria.", "No moments survive from a start with parallel spins.", "Its electrons could fill whole bands, but these overlap the next by at least 0.70 eV."]}, "run_times": {"relaxation_and_ground_state": ["The learned potential PET-MAD, first guess at the structure, which DFT may not use (8 atoms): 15 s on 4 vCPUs (AMD EPYC).", "r²SCAN single point, 3 runs (8 atoms): from 11 s (140 k-points, light settings) to 17 s (140 k-points, spin-polarised, light settings) on 4 vCPUs (AMD EPYC), summing to 41 s.", "r²SCAN single point (8 atoms, 384 k-points): 9 s on 16 vCPUs (AMD EPYC).", "r²SCAN relaxation (8 atoms, 168 k-points, 5 steps): 14 s on 16 vCPUs (AMD EPYC).", "r²SCAN single point with band energies (8 atoms, 224 k-points, bands at 272 k-points): 13 s on 16 vCPUs (AMD EPYC).", "Together these used 13 vCPU-minutes."]}}